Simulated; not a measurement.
{"material": "PtS₂ on MoSi₂N₄", "family": "stacked monolayers of unlike semiconductors", "design": {"first": "MoSi2N4", "second": "PtS2"}, "what": "The band offsets of one monolayer on another. The barrier for an electron is the second sheet's conduction edge less the first's, and for a hole the first's valence edge less the second's. Where a sheet's two faces are of different elements, the one named last faces the other sheet. A polar sheet's free structure may be given either way up. No sheet's stability was tested. Structures are Cartesian, in Å.", "method": "Each free sheet is relaxed in r²SCAN+rVV10 within its structure type, after a rough relaxation in PBEsol. Its band edges against the vacuum are HSE06's, with r²SCAN's shift by spin–orbit coupling. A slightly strained common cell, relaxed in r²SCAN+rVV10, adds the dipole that joining makes. It stands for a twisted or incommensurate stack, on which the spacing and binding depend. The sheets' mixing of states and screening of each other are left out, as are excitons, and an alloy is one ordered cell. All is in VASP, without spin polarisation.", "check_against_measurements": {"summary": "No barrier for electrons was scored against a measurement in this family. Five between dichalcogenides of Mo, W or Pt were missed by 0.07 eV on average (Baranowski 2017, Li 2021, Catanzaro 2023, Zhao 2024, Zhang 2025). The one that was found for another sheet, from MoS₂ into BN, is converted from two measurements for holes that disagree (Xing 2020, Huberich 2026), and the calculation is 1.3 eV under their mean. The barrier for holes failed its check, mostly through doubtful measurements that it missed by up to 2.8 eV, as from WSe₂ into SnS₂ (Zribi 2019). It was 0.4 to 0.5 eV too small into BN from three dichalcogenides (Ulstrup 2019, Sushko 2020, Magorrian 2022), and 0.4 too large from MoSe₂ into PbI₂ (Xiao 2020). From WS₂ into GaS it is 0.97 eV, against 0.58 for stoichiometric GaS and 0.92 for a sulphur-poor film (Lu 2021). The least change below is a guess from those misses. No binding energy was checked.", "properties": {"barrier for electrons": {"bar": "unchecked", "least_change_taken_as_resolved": "0.6 eV"}}, "failed": {"barrier for holes": "an error in a change of 1.12 eV, against a bar of 0.35 and 1.07 for predicting no change, mostly through three doubtful measurements among nine"}}, "first": {"name": "MoSi2N4", "formula": "MoSi2N4", "structure_type": "seven planes, like MoSi₂N₄", "edges_against_the_facing_vacuum_eV": {"r2SCAN": {"valence": -5.444, "conduction": -3.516}, "HSE06": {"valence": -5.892, "conduction": -3.493}, "HSE06_with_spin_orbit_shift": {"valence": -5.893, "conduction": -3.497}}, "edges_in_this_cell's_zone": ["Γ", "K"], "gap_eV": 2.396, "least_direct_gap_eV": 2.538, "vacuum_rise_from_far_to_facing_side_eV": -0.0, "before_relaxing": {"symbols": ["N", "Si", "N", "Mo", "N", "Si", "N"], "cell": [[2.9484, 0.0, 0.0], [-1.4742, 2.553389, 0.0], [0.0, 0.0, 21.283563]], "positions": [[1.4742, 0.85113, 7.0], [0.0, 1.70226, 7.643982], [0.0, 1.70226, 9.463982], [0.0, 0.0, 10.641782], [0.0, 1.70226, 11.819581], [0.0, 1.70226, 13.639581], [1.4742, 0.85113, 14.283563]]}, "relaxed": {"symbols": ["N", "Si", "N", "Mo", "N", "Si", "N"], "cell": [[2.891217, 0.0, 0.0], [-1.445609, 2.503867, 0.0], [0.0, 0.0, 20.957404]], "positions": [[1.445609, 0.834622, 7.0], [0.0, 1.669245, 7.495911], [0.0, 1.669245, 9.231317], [0.0, -0.0, 10.478702], [0.0, 1.669245, 11.726088], [0.0, 1.669245, 13.461494], [1.445609, 0.834622, 13.957404]]}}, "second": {"name": "PtS2", "formula": "PtS2", "structure_type": "octahedra, like CdI₂", "edges_against_the_facing_vacuum_eV": {"r2SCAN": {"valence": -6.638, "conduction": -4.574}, "HSE06": {"valence": -7.033, "conduction": -4.344}, "HSE06_with_spin_orbit_shift": {"valence": -6.944, "conduction": -4.323}}, "edges_in_this_cell's_zone": ["0.49 Å⁻¹ from Γ", "0.46 Å⁻¹ from Γ"], "gap_eV": 2.621, "least_direct_gap_eV": 2.742, "vacuum_rise_from_far_to_facing_side_eV": -0.0, "before_relaxing": {"symbols": ["S", "Pt", "S"], "cell": [[3.4463, 0.0, 0.0], [-1.72315, 2.984583, 0.0], [0.0, 0.0, 16.719636]], "positions": [[-0.0, 1.989722, 7.0], [0.0, 0.0, 8.359818], [1.72315, 0.994861, 9.719636]]}, "relaxed": {"symbols": ["S", "Pt", "S"], "cell": [[3.526141, 0.0, 0.0], [-1.76307, 3.053728, 0.0], [0.0, 0.0, 16.491463]], "positions": [[-0.0, 2.035818, 7.0], [-0.0, 0.0, 8.245732], [1.76307, 1.017909, 9.491463]]}}, "alignment": "type II, with electrons in PtS₂ and holes in MoSi₂N₄, 1.72 eV apart", "barriers_from_first_into_second_eV": {"electron": -0.681, "hole": 0.905}, "stack": {"principal_strains": [[0.0074, 0.0074], [-0.0073, -0.0073]], "spacing_A": 3.312, "rigid_binding_meV_per_A2": 17.63, "rise_of_second_sheet_by_the_dipole_eV": 0.145, "before_relaxing": {"symbols": ["N", "Si", "N", "Mo", "N", "Si", "N", "N", "Si", "N", "Mo", "N", "Si", "N", "N", "Si", "N", "Mo", "N", "Si", "N", "N", "Si", "N", "Mo", "N", "Si", "N", "N", "Si", "N", "Mo", "N", "Si", "N", "N", "Si", "N", "Mo", "N", "Si", "N", "N", "Si", "N", "Mo", "N", "Si", "N", "N", "Si", "N", "Mo", "N", "Si", "N", "N", "Si", "N", "Mo", "N", "Si", "N", "N", "Si", "N", "Mo", "N", "Si", "N", "N", "Si", "N", "Mo", "N", "Si", "N", "N", "Si", "N", "Mo", "N", "Si", "N", "N", "Si", "N", "Mo", "N", "Si", "N", "S", "Pt", "S", "S", "Pt", "S", "S", "Pt", "S", "S", "Pt", "S", "S", "Pt", "S", "S", "Pt", "S", "S", "Pt", "S", "S", "Pt", "S", "S", "Pt", "S"], "cell": [[10.501709, 0.0, 0.0], [-5.250855, 9.094747, 0.0], [0.0, 0.0, 26.643867]], "positions": [[-2.827384, 6.76276, 7.0], [-1.211736, 7.229157, 7.495911], [-1.211736, 7.229157, 9.231317], [-2.423472, 8.395151, 10.478702], [-1.211736, 7.229157, 11.726088], [-1.211736, 7.229157, 13.461494], [-2.827384, 6.76276, 13.957404], [-1e-06, 6.063164, 7.0], [1.615648, 6.529561, 7.495911], [1.615648, 6.529561, 9.231317], [0.403912, 7.695555, 10.478702], [1.615648, 6.529561, 11.726088], [1.615648, 6.529561, 13.461494], [-1e-06, 6.063164, 13.957404], [2.827383, 5.363568, 7.0], [4.443031, 5.829965, 7.495911], [4.443031, 5.829965, 9.231317], [3.231295, 6.995959, 10.478702], [4.443031, 5.829965, 11.726088], [4.443031, 5.829965, 13.461494], [2.827383, 5.363568, 13.957404], [5.654766, 4.663972, 7.0], [7.270414, 5.130369, 7.495911], [7.270414, 5.130369, 9.231317], [6.058678, 6.296363, 10.478702], [7.270414, 5.130369, 11.726088], [7.270414, 5.130369, 13.461494], [5.654766, 4.663972, 13.957404], [-2.01956, 3.964377, 7.0], [-0.403912, 4.430774, 7.495911], [-0.403912, 4.430774, 9.231317], [-1.615648, 5.596767, 10.478702], [-0.403912, 4.430774, 11.726088], [-0.403912, 4.430774, 13.461494], [-2.01956, 3.964377, 13.957404], [0.807823, 3.264781, 7.0], [2.423471, 3.731178, 7.495911], [2.423471, 3.731178, 9.231317], [1.211736, 4.897171, 10.478702], [2.423471, 3.731178, 11.726088], [2.423471, 3.731178, 13.461494], [0.807823, 3.264781, 13.957404], [3.635206, 2.565185, 7.0], [5.250855, 3.031582, 7.495911], [5.250855, 3.031582, 9.231317], [4.039119, 4.197575, 10.478702], [5.250855, 3.031582, 11.726088], [5.250855, 3.031582, 13.461494], [3.635206, 2.565185, 13.957404], [6.46259, 1.865589, 7.0], [8.078238, 2.331986, 7.495911], [8.078238, 2.331986, 9.231317], [6.866502, 3.49798, 10.478702], [8.078238, 2.331986, 11.726088], [8.078238, 2.331986, 13.461494], [6.46259, 1.865589, 13.957404], [9.289973, 1.165993, 7.0], [0.403912, 1.63239, 7.495911], [0.403912, 1.63239, 9.231317], [-0.807824, 2.798384, 10.478702], [0.403912, 1.63239, 11.726088], [0.403912, 1.63239, 13.461494], [9.289973, 1.165993, 13.957404], [1.615647, 0.466397, 7.0], [3.231295, 0.932794, 7.495911], [3.231295, 0.932794, 9.231317], [2.019559, 2.098788, 10.478702], [3.231295, 0.932794, 11.726088], [3.231295, 0.932794, 13.461494], [1.615647, 0.466397, 13.957404], [-0.807825, 8.861548, 7.0], [6.058679, 0.233198, 7.495911], [6.058679, 0.233198, 9.231317], [4.846943, 1.399192, 10.478702], [6.058679, 0.233198, 11.726088], [6.058679, 0.233198, 13.461494], [-0.807825, 8.861548, 13.957404], [2.019559, 8.161952, 7.0], [3.635207, 8.628349, 7.495911], [3.635207, 8.628349, 9.231317], [7.674326, 0.699596, 10.478702], [3.635207, 8.628349, 11.726088], [3.635207, 8.628349, 13.461494], [2.019559, 8.161952, 13.957404], [4.846942, 7.462356, 7.0], [-4.039119, 7.928753, 7.495911], [-4.039119, 7.928753, 9.231317], [0.0, 0.0, 10.478702], [-4.039119, 7.928753, 11.726088], [-4.039119, 7.928753, 13.461494], [4.846942, 7.462356, 13.957404], [-1.440285, 5.222638, 19.643867], [-3.19057, 6.233164, 18.398135], [7.31114, 4.21211, 17.152404], [2.060284, 5.222638, 19.643867], [0.31, 6.233164, 18.398135], [0.31, 4.21211, 17.152404], [5.560854, 5.222638, 19.643867], [3.81057, 6.233164, 18.398135], [3.81057, 4.21211, 17.152404], [0.31, 2.191055, 19.643867], [-1.440285, 3.201582, 18.398135], [9.061425, 1.180528, 17.152404], [3.810569, 2.191055, 19.643867], [2.060285, 3.201582, 18.398135], [2.060285, 1.180528, 17.152404], [7.311139, 2.191055, 19.643867], [5.560855, 3.201582, 18.398135], [5.560855, 1.180528, 17.152404], [-3.19057, 8.25422, 19.643867], [0.31, 0.17, 18.398135], [5.560855, 7.243693, 17.152404], [0.31, 8.25422, 19.643867], [3.81057, 0.17, 18.398135], [-1.440285, 7.243693, 17.152404], [3.810569, 8.25422, 19.643867], [7.31114, 0.17, 18.398135], [2.060285, 7.243693, 17.152404]]}, "relaxed": {"symbols": ["N", "Si", "N", "Mo", "N", "Si", "N", "N", "Si", "N", "Mo", "N", "Si", "N", "N", "Si", "N", "Mo", "N", "Si", "N", "N", "Si", "N", "Mo", "N", "Si", "N", "N", "Si", "N", "Mo", "N", "Si", "N", "N", "Si", "N", "Mo", "N", "Si", "N", "N", "Si", "N", "Mo", "N", "Si", "N", "N", "Si", "N", "Mo", "N", "Si", "N", "N", "Si", "N", "Mo", "N", "Si", "N", "N", "Si", "N", "Mo", "N", "Si", "N", "N", "Si", "N", "Mo", "N", "Si", "N", "N", "Si", "N", "Mo", "N", "Si", "N", "N", "Si", "N", "Mo", "N", "Si", "N", "S", "Pt", "S", "S", "Pt", "S", "S", "Pt", "S", "S", "Pt", "S", "S", "Pt", "S", "S", "Pt", "S", "S", "Pt", "S", "S", "Pt", "S", "S", "Pt", "S"], "cell": [[10.501709, 0.0, 0.0], [-5.250855, 9.094747, 0.0], [0.0, 0.0, 26.766887]], "positions": [[-2.827534, 6.763084, 7.000548], [-1.211859, 7.229259, 7.489433], [-1.211473, 7.229233, 9.227374], [-2.423862, 8.394851, 10.469623], [-1.211814, 7.229242, 11.714965], [-1.212722, 7.228868, 13.453307], [-2.830353, 6.761701, 13.93759], [-0.000468, 6.063087, 7.000599], [1.615127, 6.529099, 7.489316], [1.614801, 6.528898, 9.227043], [0.403411, 7.695552, 10.470044], [1.615107, 6.529328, 11.713172], [1.615056, 6.531319, 13.450374], [0.000737, 6.063282, 13.939776], [2.826794, 5.363293, 7.000314], [4.44264, 5.829878, 7.488102], [4.44267, 5.829721, 9.226294], [3.230676, 6.995729, 10.468509], [4.442405, 5.829291, 11.711973], [4.440621, 5.82987, 13.448659], [2.825357, 5.364023, 13.937567], [5.654671, 4.663485, 7.000757], [7.270067, 5.13053, 7.488425], [7.27038, 5.130243, 9.226768], [6.058148, 6.295581, 10.46903], [7.270077, 5.129537, 11.713706], [7.269755, 5.129364, 13.451266], [5.652978, 4.664634, 13.938536], [-2.020099, 3.964498, 7.000003], [-0.40462, 4.430858, 7.489274], [-0.40471, 4.431505, 9.227018], [-1.615992, 5.596982, 10.470319], [-0.40376, 4.431296, 11.713088], [-0.401669, 4.430238, 13.450389], [-2.016661, 3.963718, 13.934961], [0.806866, 3.264605, 7.000362], [2.422807, 3.731012, 7.488392], [2.423102, 3.731446, 9.226566], [1.211382, 4.897137, 10.4697], [2.423979, 3.731463, 11.713034], [2.424168, 3.730007, 13.449988], [0.809534, 3.26076, 13.932989], [3.634866, 2.565426, 7.000838], [5.250457, 3.031507, 7.490142], [5.250348, 3.031524, 9.227459], [4.038682, 4.19762, 10.469146], [5.250218, 3.031871, 11.71298], [5.25072, 3.032162, 13.449506], [3.635638, 2.563433, 13.938631], [6.461687, 1.865419, 7.00062], [8.077824, 2.331921, 7.487932], [8.077744, 2.332199, 9.225961], [6.866112, 3.498093, 10.469027], [8.077895, 2.332581, 11.709701], [8.080035, 2.333398, 13.445305], [6.465468, 1.868772, 13.933972], [9.290048, 1.166046, 7.00053], [0.403867, 1.63216, 7.489028], [0.40434, 1.631986, 9.226246], [-0.807912, 2.798619, 10.46833], [0.405033, 1.631844, 11.708447], [0.40495, 1.630929, 13.443218], [9.291424, 1.166225, 13.922559], [1.615078, 0.465702, 7.000342], [3.230869, 0.932666, 7.48812], [3.230958, 0.932519, 9.226409], [2.019902, 2.098856, 10.468591], [3.230755, 0.932932, 11.712798], [3.230336, 0.931457, 13.449775], [1.613244, 0.462453, 13.929961], [-0.808028, 8.86139, 7.0], [6.058447, 0.232963, 7.488304], [6.057664, 0.233005, 9.22653], [4.84619, 1.39923, 10.469288], [6.057224, 0.234189, 11.712269], [6.058221, 0.236189, 13.449022], [-0.808005, 8.862419, 13.938645], [2.019379, 8.16142, 7.00053], [3.634718, 8.628597, 7.489029], [3.634753, 8.628862, 9.2262], [7.673386, 0.700071, 10.467942], [3.634321, 8.629037, 11.70782], [3.633499, 8.629859, 13.442378], [2.019048, 8.166312, 13.931102], [4.846143, 7.462569, 7.000314], [-4.039809, 7.928411, 7.489132], [-4.039978, 7.928123, 9.226652], [-0.000282, -0.000275, 10.467637], [-4.040581, 7.92736, 11.710514], [-4.041932, 7.926425, 13.446579], [4.841663, 7.463361, 13.928447], [-1.438002, 5.22269, 19.766887], [-3.188237, 6.233255, 18.506775], [7.310174, 4.212132, 17.245219], [2.062678, 5.223764, 19.765818], [0.31139, 6.233522, 18.507414], [0.308593, 4.216861, 17.246047], [5.563172, 5.222012, 19.765343], [3.812551, 6.232402, 18.504886], [3.811915, 4.21201, 17.243624], [0.311951, 2.191887, 19.765183], [-1.439312, 3.20296, 18.506231], [9.059882, 1.180619, 17.250468], [3.811836, 2.191487, 19.765232], [2.062197, 3.202756, 18.5049], [2.06284, 1.184871, 17.24728], [7.312557, 2.190989, 19.765084], [5.561917, 3.201707, 18.503922], [5.558193, 1.177489, 17.245356], [-3.188968, 8.254088, 19.766136], [0.312507, 0.170415, 18.505986], [5.56717, 7.242117, 17.247984], [0.311076, 8.254758, 19.766567], [3.812484, 0.170171, 18.506209], [-1.438616, 7.243304, 17.244641], [3.812577, 8.254277, 19.764985], [7.311859, 0.169623, 18.506046], [2.060816, 7.23945, 17.246896]]}}, "run_times": ["r²SCAN+rVV10 relaxation of a free sheet in VASP, on 11×11 k-points (7 atoms): 274 s on 16 vCPUs (AMD EPYC).", "r²SCAN and HSE06 bands of a free sheet in VASP, on 18×18 k-points, 2 runs (3 to 7 atoms): 285 to 652 s each on 16 vCPUs (AMD EPYC).", "r²SCAN bands of a free sheet with spin–orbit coupling in VASP, on 36×36 k-points, 2 runs (3 to 7 atoms): 313 to 865 s each on 16 vCPUs (AMD EPYC).", "r²SCAN+rVV10 relaxation of a free sheet in VASP, on 9×9 k-points (3 atoms): 196 s on 16 vCPUs (Intel Xeon).", "r²SCAN+rVV10 search for the stack's spacing in VASP, on 2×2 k-points (118 atoms): 2,845 s on 16 vCPUs (Intel Xeon).", "r²SCAN+rVV10 relaxation of the stack in VASP, on 2×2 k-points (118 atoms): 2,312 s on 16 vCPUs (Intel Xeon).", "r²SCAN+rVV10 energy and dipole of the stack in VASP, on 2×2 k-points (118 atoms): 1,491 s on 16 vCPUs (AMD EPYC).", "r²SCAN+rVV10 energy and dipole of the stack's lower sheet in VASP, on 2×2 k-points (91 atoms): 1,076 s on 16 vCPUs (AMD EPYC).", "r²SCAN+rVV10 energy and dipole of the stack's upper sheet in VASP, on 2×2 k-points (27 atoms): 369 s on 16 vCPUs (AMD EPYC)."]}